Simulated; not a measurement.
{"reaction": "ZnH(OiPr) → ZnH + OiPr", "what": "Loss of OiPr from hydrido(isopropoxo)zinc as a radical, in the gas", "ligands": {"OiPr": "isopropoxo"}, "about": "Each species is calculated as one uncharged molecule in vacuum, in its lowest form found, whatever its form in a real solid, liquid or vapour. Molecules are chosen to fill series, and some have never been made.", "series": ["Loss of OiPr from MH(OiPr) as a radical, in the gas", "Loss of X from ZnHX as a radical, in the gas", "Loss of OiPr from Zn(OiPr)Z as a radical, in the gas"], "method": {"program": "The DFT code, in Gaussian basis sets, with all electrons and scalar relativity (X2C).", "structures": "Shapes, conformers and spins were searched with the learned potential OrbMol-v2. The lowest few of each spin were then relaxed in PBE0-D3(BJ), which also gave the harmonic vibrations. That used x2c-TZVPPall on C and H, and the energies' basis on other atoms.", "energies": "Single points on those structures, each with a search for lower electronic states, in x2c-TZVPPall (quadruple zeta from K on) with added diffuse functions, and with no counterpoise correction. Open shells are unrestricted, and so is a singlet where that lowers it. Each species has the spin that is lowest in ωB97M-V, which is the main method. ωB97M(2) is a double hybrid.", "CCSD(T)": "On restricted Hartree–Fock orbitals, in x2c-TZVPPall, plus MP2's change on going to x2c-QZVPPall with added diffuse functions. Hf to Hg instead have cc-pwCVTZ-PP and cc-pwCVQZ-PP, with core potentials. The valence is correlated, with any shells just under it, and the rest is frozen. It isn't extrapolated to a complete basis.", "thermal_terms": "An ideal gas at 1 bar, of rigid rotors with PBE0-D3(BJ)'s unscaled harmonic vibrations. The entropy of modes under about 100 cm⁻¹ is damped by Grimme's formula. Only one conformer counts, so entropies and free energies of floppy molecules are rough. All the methods share these terms, and the spin–orbit shift.", "charges_and_bond_orders": "Intrinsic charges and spin populations come from the DFT code's own form of intrinsic atomic orbitals, and bond orders are Wiberg–Mayer indices in similar orbitals.", "spin_orbit_coupling": "Only degenerate radicals' first-order lowering is counted, from their PBE0 orbitals, or for a free atom from the DFT code's built-in PBE atom."}, "check_against_measurements": "This reaction counts as unchecked, as the check had too few cases like it. On 36 measured main-group bond enthalpies (nearly all to H, halogens or alkyls, and none of them to Ga or In), ωB97M-V is off by a mean of 10 kJ/mol (3.1%), and passes the marks that were set beforehand.", "check_of_the_search": "Of 139 random reactions that were searched again, with 2.5 times the effort and other random starts, 0 of 263 species and 2 of 32 saddles came out over 4 kJ/mol lower. The largest fall in a barrier was 41 kJ/mol (13%). The reaction enthalpies moved by a mean of 0.1 kJ/mol (0.04%). That leaves out 1 whose repeat hadn't ended.", "doubts": ["Some of these results are doubtful; see the notes after them."], "products_less_reactants": {"enthalpy_at_298_K_kJ_per_mol": {"ωB97M-V": 369.8, "PBE0-D3(BJ)": 352.1, "r²SCAN-D4": 355.2, "ωB97M(2)": 381.4, "CCSD(T)": 396.4}, "agreement": "The 5 values agree on its sign. They span 44 kJ/mol, or 12% of ωB97M-V's.", "its_parts_kJ_per_mol": {"ωB97M-V electronic energy": 382.4, "spin–orbit shift": 0.0, "PBE0-D3(BJ) zero-point energy": -16.2, "heating to 298 K": 3.6}, "PBE0-D3(BJ)_entropy_at_298_K_J_per_mol_K": 155, "ωB97M-V_Gibbs_energy_at_1_bar_kJ_per_mol": {"298 K": 324, "500 K": 291, "700 K": 258}, "D3(BJ)_dispersion's_part_of_PBE0's_value_kJ_per_mol": 6.9}, "the_broken_bond_in_PBE0-D3(BJ)": {"ligand": "OiPr", "distances_Å": {"Zn–O": 1.765}, "bond_order": 0.38, "relaxed_force_constant_N_per_m": 340, "ligand's_intrinsic_charge_e": -0.75, "ligand's_Bader_charge_e": -0.63, "electronic_energy_to_part_the_unrelaxed_fragments_kJ_per_mol": 374, "their_relaxation_afterwards_kJ_per_mol": {"the rest": -5, "the ligand": -4}}, "ceilings_on_the_rate": {"method": "A rough ceiling, as no path was searched: the equilibrium constant, times the rate at which the two products would rejoin if every collision of hard spheres 5 Å across did so, and at most kT/h. A barrier to rejoining, a change of spin or the need to line up makes the real rate lower, perhaps by powers of ten. It's the forward rate alone, in the high-pressure limit, so a small molecule at a reactor's pressure can be far slower, and a surface far faster. The rates aren't checked against measurements, and an error of 10 kJ/mol changes one 8-fold at 300 °C. The methods share their entropies, whose error can be tenfold too, and isn't in the spread.", "200 °C": {"log10_of_the_rate_per_s": {"ωB97M-V": -22.8, "PBE0-D3(BJ)": -20.8, "r²SCAN-D4": -21.1, "ωB97M(2)": -24.0, "CCSD(T)": -25.7}, "spread_across_methods_in_powers_of_ten": 4.9, "in_ωB97M-V": {"set_by": "the products' parting", "ΔH_kJ_per_mol": 369, "log10_of_the_prefactor_of_exp(−ΔH/RT)_per_s": 18.0}}, "300 °C": {"log10_of_the_rate_per_s": {"ωB97M-V": -15.6, "PBE0-D3(BJ)": -14.0, "r²SCAN-D4": -14.3, "ωB97M(2)": -16.7, "CCSD(T)": -18.1}, "spread_across_methods_in_powers_of_ten": 4.0, "in_ωB97M-V": {"set_by": "the products' parting", "ΔH_kJ_per_mol": 369, "log10_of_the_prefactor_of_exp(−ΔH/RT)_per_s": 18.0}}, "400 °C": {"log10_of_the_rate_per_s": {"ωB97M-V": -10.6, "PBE0-D3(BJ)": -9.3, "r²SCAN-D4": -9.5, "ωB97M(2)": -11.5, "CCSD(T)": -12.7}, "spread_across_methods_in_powers_of_ten": 3.4, "in_ωB97M-V": {"set_by": "the products' parting", "ΔH_kJ_per_mol": 368, "log10_of_the_prefactor_of_exp(−ΔH/RT)_per_s": 18.0}}}, "species": [{"species": "ZnH(OiPr)", "name": "hydrido(isopropoxo)zinc", "formula": "C3H8OZn", "spin": "singlet", "starts_relaxed": {"by the learned potential": 32, "by DFT, until clearly higher": 2}, "in_PBE0-D3(BJ)": {"bonds_to_the_centre": [{"ligand": "H", "count": 1, "distances_Å": {"Zn–H": 1.497}, "bond_order": 0.67, "relaxed_force_constant_N_per_m": 242, "ligand's_intrinsic_charge_e": -0.44}, {"ligand": "OiPr", "count": 1, "distances_Å": {"Zn–O": 1.765}, "bond_order": 0.38, "relaxed_force_constant_N_per_m": 340, "ligand's_intrinsic_charge_e": -0.75}], "angles_degrees": {"H–Zn–O": [175]}, "centre's_charge_e": {"intrinsic": 1.2, "Bader": 0.94}, "dipole_moment_D": 0.97, "highest_filled_level_eV": -7.35, "orbital_gap_eV": 6.9, "zero_point_energy_kJ_per_mol": 273.6, "entropy_at_298_K_J_per_mol_K": 349, "strongest_harmonic_infrared_bands_[cm⁻¹,km/mol]": [[494, 72], [1017, 63], [1201, 162], [2038, 100], [3104, 79]], "atoms_Å": "Zn 0.000 0.000 0.000; H 0.999 0.148 1.104; C -0.254 -1.237 -3.101; C -1.455 -1.051 -2.191; C -1.842 -2.352 -1.508; O -1.237 -0.028 -1.258; H -0.456 -1.968 -3.888; H 0.018 -0.290 -3.569; H 0.606 -1.597 -2.525; H -2.304 -0.727 -2.810; H -2.695 -2.195 -0.848; H -2.102 -3.125 -2.235; H -1.005 -2.727 -0.907"}}, {"species": "ZnH", "name": "zinc monohydride", "formula": "HZn", "spin": "doublet", "⟨S²⟩_in_ωB97M-V": 0.756, "starts_relaxed": {"by the learned potential": 8, "by DFT, until clearly higher": 1}, "in_PBE0-D3(BJ)": {"bonds_to_the_centre": [{"ligand": "H", "count": 1, "distances_Å": {"Zn–H": 1.599}, "bond_order": 0.59, "relaxed_force_constant_N_per_m": 145, "ligand's_intrinsic_charge_e": -0.54}], "centre's_charge_e": {"intrinsic": 0.54, "Bader": 0.32}, "centre's_intrinsic_spin_population": 0.54, "dipole_moment_D": 0.49, "highest_filled_level_eV": -5.47, "orbital_gap_eV": 3.16, "zero_point_energy_kJ_per_mol": 9.4, "entropy_at_298_K_J_per_mol_K": 204, "strongest_harmonic_infrared_bands_[cm⁻¹,km/mol]": [[1575, 178]], "atoms_Å": "Zn 0.000 0.000 0.000; H -1.233 0.413 0.929"}}, {"species": "OiPr", "name": "isopropoxyl radical", "formula": "C3H7O", "smiles": "CC(C)[O]", "spin": "doublet", "⟨S²⟩_in_ωB97M-V": 0.754}], "notes_on_the_results": {"doubts": ["ωB97M-V's reaction energy is 27 kJ/mol below CCSD(T)'s 409 (both electronic), so the main value is unsure."]}, "run_times": ["search over shapes, conformers and spins, with the learned potential OrbMol-v2, 3 runs (2 to 13 atoms): 14 to 80 s each on 4 vCPUs (AMD EPYC).", "PBE0-D3(BJ) relaxations and vibrations, in the DFT code, 3 runs (2 to 13 atoms): 15 to 184 s each on 4 vCPUs (AMD EPYC).", "single points in four functionals, with PBE0's charges and bond orders, in the DFT code, 3 runs (2 to 13 atoms): 15 to 117 s each on 4 vCPUs (AMD EPYC).", "CCSD(T) in a triple-zeta basis, and MP2 in a quadruple-zeta one, in the DFT code (13 atoms): 78 s on 16 vCPUs (AMD EPYC).", "CCSD(T) in a triple-zeta basis, and MP2 in a quadruple-zeta one, in the DFT code (2 atoms): 11 s on 4 vCPUs (AMD EPYC).", "CCSD(T) in a triple-zeta basis, and MP2 in a quadruple-zeta one, in the DFT code (11 atoms): 95 s on 8 vCPUs (AMD EPYC).", "PBE0-D3(BJ) single points of the two unrelaxed fragments, in the DFT code (11 atoms): 9 s on 4 vCPUs (AMD EPYC)."]}